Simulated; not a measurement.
{"formula": "Mn2Zn6Ga", "space_group": "Fmmm", "property": "plasma frequency and Fermi velocity", "method": {"name": "r²SCAN", "program": "The DFT code and BoltzTraP2 26.3.1", "known_error": "In our tests on 28 metals, its plasma frequencies missed the measured ones by 13% in the median and were mostly too high, most of all in the magnets Fe and FeSn, at 1.7 and 2.6 times the measured."}, "notes": ["BoltzTraP2 interpolated the bands from 949 irreducible k-points. The sums over the Fermi surface are at 300 K, without spin–orbit coupling. The plasma frequency is Drude's, unscreened. All electrons are taken to have one mean free path λ, which isn't calculated. Correlations that make electrons heavier are left out.", "These are the figures of the magnetic order that is given, and can change much with that order.", "The remaining notes are on the crystal's structure and ground state.", "r²SCAN can give a metal moments that are too large, or that the real one lacks, and can choose the wrong order."], "values": {"plasma_frequency_eV": 4.7, "rms_fermi_velocity_1e5_m_per_s": 5.69, "resistivity_times_mean_free_path_1e-16_ohm_m2": 13.6, "lowest_plasma_frequency_eV": 4.3, "highest_plasma_frequency_eV": 5.2, "resistivity_times_mean_free_path_along_best_axis_1e-16_ohm_m2": 11.0, "resistivity_times_mean_free_path_along_worst_axis_1e-16_ohm_m2": 17.2}, "structure": {"cell": {"a": 3.807, "b": 11.584, "c": 11.511}, "sites": [["Mn", "8h", 0, 0.3389, 0], ["Zn", "8i", 0, 0, 0.3288], ["Zn", "16m", 0, 0.169, 0.1665], ["Ga", "4a", 0, 0, 0]], "relaxed_in": "r²SCAN", "starting_structure": "a calculated one from the Alexandria database"}, "ground_state": {"method": "r²SCAN", "program": "dft", "energy_above_hull_meV_per_atom": 35, "magnetic_order": "antiferromagnetic"}, "notes_on_the_results": {"notes": ["The plasma frequency is 5.20 eV along a, 4.57 along b and 4.30 along c, with a root mean square of 4.70. On their own k-mesh, these sums have 0.37 states per eV and atom at the Fermi level.", "The resistivity times λ is 11.0 × 10⁻¹⁶ Ω m² along a, 14.2 along b and 17.2 along c, with a harmonic mean of 13.6."]}, "run_times": {"this_property": ["r²SCAN single point with band energies, 8 runs (18 atoms, 324 k-points, spin-polarised): from 24 s (bands at 66 k-points) to 85 s (bands at 475 k-points) on 16 vCPUs (AMD EPYC), summing to 9.0 min.", "BoltzTraP2, band interpolation and Boltzmann transport, 4 runs (18 atoms, 18 bands): from 10 s (66 irreducible k-points) to 20 s (949 irreducible k-points) on 4 vCPUs (AMD EPYC), summing to 61 s.", "Together these used 2.5 vCPU-hours."]}}